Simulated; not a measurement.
{"step": "Sc(Cp)* → Sc* + (Cp)*", "abbreviations": {"Cp": "cyclopentadienyl, C5H5"}, "face": "Al₃Sc(111)", "about": "Part of a network of reactions for the thermal atomic layer deposition of Al3Sc on itself. The slab was cut from the crystal at rev-vdW-DF2's lattice (a = 4.094 Å), and is 7.3 Å thick, with its lowest 50% of atoms held and Al and Sc outermost. In rev-vdW-DF2 it had the lowest surface energy of 9 endings of 5 low-index faces that aren't polar, each in its smallest cell, at chemical potentials midway between those of the film's equilibria with its two neighbouring solids. In rev-vdW-DF2's tests of this slab with Cl, CO and an adatom, a finer k-mesh than the energies' moved an energy of adsorption by up to 0.03 eV (2.3%), a wider cell (where the site was the same) by 0.04 eV (2.8%), and more held layers by 0.11 eV (7.6%), where the percentages are of those energies' mean size.", "method": "Plane-wave PAW DFT in our DFT code. rev-vdW-DF2 made the structures and vibrations, from starts that learned potentials proposed, and r²SCAN+rVV10, optB88-vdW and RPBE are single points on those structures. optB88-vdW is close kin to rev-vdW-DF2, so their agreement shows little, and RPBE has no dispersion, so it binds large fragments too weakly. A star marks what is adsorbed. Each fragment is alone in its cell on a clean face, where a film that grows is crowded and rough. Energies are electronic, with no zero-point energy unless they say so. The slab is Al48Sc16, with its lowest 32 atoms held, in a cell of 1.16 nm² by 25 Å, with a dipole correction. Its k-mesh is 2×2 shifted for structures and 3×3 shifted for energies, which are extrapolated from a Gaussian smearing of 0.2 eV. Each energy had a search for lower electronic states. rev-vdW-DF2's also tested for a magnet, and the other methods have spin only where it found one. Wavenumbers are with the slab held still, so by the reduced mass the stretch of a bond to one of its atoms is too low, by up to about half where that atom is much the lighter. Reactants and products are each at their lowest found, and apart, from runs that aren't among those timed here. Atoms count as bonded within 1.22 times the sum of their covalent radii plus 0.1 Å, and hollows of different stacking aren't told apart.", "search": "The learned potential PET-MAD began 32 scans, and refined the lowest, which it also tried at 24 other places. Another learned potential climbed from 32 copies of the lowest tops. DFT tried 3 of the lowest paths, and a lower one may exist. Moves between sites and conformers are taken to be faster than the step. One calculator jumped between all these structures, which is the likely cause of any warning on its trajectory's energy.", "known_errors": ["Against 15 barriers of small molecules on Ru, Rh, Ir and NiAl, derived from measurements (three are those of functionals that match molecular beams, one of them RPBE), the mean absolute error was 0.41 eV (46% of the mean size) in rev-vdW-DF2, 0.50 (55%) in r²SCAN+rVV10, 0.35 (39%) in optB88-vdW and 0.16 (18%) in RPBE. On average rev-vdW-DF2 put the 7 from the gas 0.56 eV (77%) too low, the 5 splittings on the surface 0.29 eV (31%) too low and the 3 recombinations 0.28 eV (22%) too high. In rev-vdW-DF2, 29 differences between them of over 0.2 eV (0.87 on average) were 58% off, and 86% had the right sign. So rev-vdW-DF2 missed our pass mark (0.2 eV and 25%, with differences under 50% off and 85% right in sign). RPBE met it. Trends between faces are barely tested. No measured case had a halogen, a precursor or a large ligand, or was on Mo or a silicide.", "In all 26 whole reactions that were checked against tabulated enthalpies (of metal halides, carbonyls and RuO₄), all four methods put the way from the gaseous precursor to the film too far uphill, by a mean 1.6 to 1.9 eV a molecule (47% to 57% of the mean size). Their spread doesn't show this error, and how it's shared among the steps is unknown.", "A random 162 steps were searched again on PET-MAD alone, about three times as hard and from another seed. In rev-vdW-DF2 its top was over 0.1 eV lower (about 14% of a typical barrier) in 24, and that much higher in 11. Only 10 of the lower ones were converged saddles that lead to the products, and those were at most 0.5 eV lower.", "As a test of the program alone, VASP made r²SCAN+rVV10 single points on the same structures for 1099 steps of smaller fragments without spin. Its barriers differed from our DFT code's by a mean 0.004 eV (0.6% of their mean size), and by at most 0.03."], "outcome": "The top is a saddle that was converged on DFT's forces, with a negative curvature along its mode. DFT relaxations from its two sides gave the structures before and after it. Those could stop at 0.05 eV/Å, so either may be a shelf and no true minimum. It's the highest point of a path of several stages, not all of which DFT followed.", "top_above_the_reactants_eV": {"rev-vdW-DF2": 1.83, "r²SCAN+rVV10": 2.22, "optB88-vdW": 1.84, "RPBE": 2.16, "range": "0.39 eV, 19% of their mean size (0.39 eV without RPBE)"}, "reaction_energy_eV": {"rev-vdW-DF2": 1.2, "r²SCAN+rVV10": 1.43, "optB88-vdW": 1.25, "RPBE": 1.56, "range": "0.36 eV, 26% of their mean size (0.23 eV without RPBE)", "signs": "agree"}, "rates": {"about": "By transition-state theory, at kT/h over the highest in free energy of the top and the two sides, with no tunnelling, diffusion or count of equivalent paths. Where two fragments meet, a constant is per site, and is to be multiplied by both coverages. The adsorbate's atoms vibrate harmonically on a rigid slab, with imaginary modes and those under 50 cm⁻¹ raised to that, which understates the entropy of what is loosely bound.", "°C": [200, 300, 400], "forward": {"rev-vdW-DF2_zero_point_change_to_the_top_eV": -0.02, "rev-vdW-DF2_prefactor_over_the_top_at_300_°C_per_s": "3.2e+12", "log10_rate_constant_per_s": {"rev-vdW-DF2": [-6.9, -3.5, -1.1], "r²SCAN+rVV10": [-11.0, -6.8, -3.9], "optB88-vdW": [-7.0, -3.6, -1.2], "RPBE": [-10.4, -6.4, -3.6], "range": [4.1, 3.3, 2.8], "range_without_RPBE": [4.1, 3.3, 2.8]}}, "backward": {"rev-vdW-DF2_zero_point_change_to_the_top_eV": -0.01, "rev-vdW-DF2_prefactor_over_the_top_at_300_°C_per_s": "5.3e+12", "log10_rate_constant_per_s": {"rev-vdW-DF2": [6.0, 7.2, 8.1], "r²SCAN+rVV10": [4.4, 5.9, 6.9], "optB88-vdW": [6.4, 7.5, 8.3], "RPBE": [6.4, 7.5, 8.3], "range": [2.0, 1.6, 1.4], "range_without_RPBE": [2.0, 1.6, 1.4]}}}, "in_rev-vdW-DF2": {"apart": {"Sc(Cp)*": "Sc to 3 Al and 1 Sc", "Sc*": "Sc to 3 Al", "(Cp)*": "C to 1 Sc (×5)"}, "along_the_path": {"before": {"eV_against_the_top_on_the_structures_mesh": -0.73, "parting_Sc1–C10_Å": 2.49, "bonded": "Sc to 3 Al and 1 Sc; C to 1 Sc (×5)"}, "top": {"eV_against_the_top_on_the_structures_mesh": 0.0, "parting_Sc1–C10_Å": 4.45, "bonded": "Sc to 4 Al and 2 Sc; C to 1 Sc (×5)"}, "after": {"eV_against_the_top_on_the_structures_mesh": -0.44, "parting_Sc1–C10_Å": 5.69, "bonded": "Sc to 3 Al; C to 1 Sc (×5)"}}, "at_the_top": {"bonds_to_the_slab_Å": {"Sc1–Al(s)": [2.51, 3.25, 3.34, 3.38], "Sc1–Sc(s)": [3.41, 3.58], "C2–Sc(s)": [2.55], "C4–Sc(s)": [2.56], "C6–Sc(s)": [2.54], "C8–Sc(s)": [2.53], "C10–Sc(s)": [2.53]}, "own_bonds_Å": {"C2–C4": 1.42, "C4–C6": 1.42, "C6–C8": 1.42, "C2–C10": 1.42, "C8–C10": 1.42}, "bader_charge_e": 0.15, "bader_charges_e": {"Sc1": 0.8, "C2": -0.16, "C4": -0.17, "C6": -0.17, "C8": -0.16, "C10": -0.15}, "work_function_eV": {"clean": 4.43, "with_it": 3.67}, "d_band_centre_of_the_bonded_atoms_when_clean_eV": 1.95, "largest_move_of_a_slab_atom_Å": 0.63, "wavenumbers_cm-1": "52i 41 53 69 87 208 237 252 257 593 594 759 764 777 817 820 854 862 993 996 1044 1046 1109 1239 1341 1344 1410 1412 3108 3110 3122 3125 3133", "structure_Å": "Sc1 0.00 0.00 1.88; C2 -5.50 -1.63 2.58; H3 -6.20 -0.79 2.64; C4 -5.85 -3.00 2.50; H5 -6.86 -3.41 2.51; C6 -4.65 -3.77 2.56; H7 -4.59 -4.85 2.61; C8 -3.56 -2.86 2.68; H9 -2.52 -3.14 2.81; C10 -4.09 -1.54 2.69; H11 -3.52 -0.62 2.82; Sc(s) -1.53 2.50 -0.17; Sc(s) 1.29 -2.39 -0.18; Al(s) -1.52 -2.40 0.06; Al(s) 1.33 2.55 0.19; Al(s) 2.78 0.05 0.20; Al(s) 0.03 0.16 -0.62; Sc(s) -4.52 -2.48 0.38"}}, "run_times": ["a search for a fragment's poses with the learned potential PET-MAD (75 atoms): 508 s on 16 vCPUs (Intel Xeon).", "a search for a step's saddles with the learned potential PET-MAD (75 atoms): 2,361 s on 16 vCPUs (AMD EPYC).", "rev-vdW-DF2 search for a saddle and its ends in our DFT code, with the learned potential PET-MAD choosing the steps, 2 runs (75 atoms): 233 to 810 s each on 16 vCPUs (AMD EPYC).", "rev-vdW-DF2 relaxation of a slab in our DFT code (64 atoms): 17 s on 16 vCPUs (AMD EPYC).", "rev-vdW-DF2 single point on a slab in our DFT code, with a search for lower electronic states, 3 runs (64 to 75 atoms): 14 to 158 s each on 16 vCPUs (AMD EPYC).", "r²SCAN+rVV10 single point on a slab in our DFT code, with a search for lower electronic states, 2 runs (64 to 75 atoms): 59 to 114 s each on 16 vCPUs (AMD EPYC).", "optB88-vdW single point on a slab in our DFT code, with a search for lower electronic states, 2 runs (64 to 75 atoms): 23 to 64 s each on 16 vCPUs (AMD EPYC).", "RPBE single point on a slab in our DFT code, with a search for lower electronic states, 2 runs (64 to 75 atoms): 12 to 39 s each on 16 vCPUs (AMD EPYC).", "searches for saddles and their ends with a learned potential, and not DFT (75 atoms): 19 s on one shared H100.", "rev-vdW-DF2 force constants of an adsorbate by finite differences in our DFT code, 2 runs (75 atoms): 363 to 391 s each on 16 vCPUs (AMD EPYC)."]}